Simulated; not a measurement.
{"formula": "MnTe", "space_group": "P2_1/m", "property": "effective masses", "method": {"name": "r²SCAN+rVV10 without spin–orbit coupling or phonons, as the bare bands' conductivity masses, averaged over each edge's carriers at 300 K", "program": "The DFT code and BoltzTraP2 26.3.1", "known_error": "We have no test on magnets, whose masses depend strongly on the functional."}, "notes": ["A carrier's mass is the harmonic mean over directions.", "The distance to the next band is the least at one k-point, among the states within 0.1 eV of the edge.", "Spin–orbit coupling on its heavy atoms can change the masses markedly.", "The moments are held in their order, which a real crystal may have lost at 300 K. Another order, even of nearly the same energy, can halve or double a heavy mass.", "Coordinates of k are in the reciprocal axes of the conventional cell.", "The remaining notes are on the crystal's structure and ground state.", "Without a U, the gap in r²SCAN+rVV10 of a compound with moments on an open d shell can be several times too narrow.", "r²SCAN+rVV10 can choose the wrong magnetic order, or give one to a crystal that really has none."], "caution": "Some of these results are doubtful; see the notes after them.", "structure": {"cell": {"a": 7.57, "b": 4.152, "c": 10.731, "beta": 100.41}, "sites": [["Mn", "2e", 0.0574, 0.25, 0.4139], ["Mn", "2e", 0.1959, 0.25, 0.7266], ["Mn", "2e", 0.6091, 0.25, 0.0822], ["Te", "2e", 0.5564, 0.25, 0.8256], ["Te", "2e", 0.7346, 0.25, 0.4822], ["Te", "2e", 0.968, 0.25, 0.1617]], "relaxed_in": "r²SCAN+rVV10", "starting_structure": "a calculated one from the Alexandria database"}, "values": {"electron_mass_mₑ": 2.1, "electron_masses_by_direction_mₑ": {"along b": 1.3, "at 21° from [101]": 2.4, "at 2° from [10−1]": 4.0}, "electron_mass_within_layers_mₑ": 1.7, "electron_density_of_states_mass_mₑ": 2.1, "effective_density_of_conduction_states_at_300_K_per_cm3": 7.6e+19, "conduction_bottom_at": "zone-boundary point k = (0.5, 0.5, 0)", "distance_to_the_next_conduction_band_of_its_spin_eV": 0.3, "hole_mass_mₑ": 0.63, "hole_masses_by_direction_mₑ": {"along b": 0.23, "at 5° from c": 3.0, "at 5° from the normal to the bc plane": 12}, "hole_mass_within_layers_mₑ": 0.44, "hole_density_of_states_mass_mₑ": 1.7, "effective_density_of_valence_states_at_300_K_per_cm3": 5.4e+19, "valence_top_at": "zone-boundary point k = (0, 0, 0.5)", "distance_to_the_next_valence_band_of_its_spin_eV": 0.26}, "measured": ["Measured on MnTe (hexagonal, P63/mmc): hole mass 0.47 m_e (5e+19 carriers per cm³, 77 to 240 K, p-type, from thermopower).", "Measured on MnTe (hexagonal, P63/mmc): hole mass 0.25 m_e (in the basal plane, 80 K, p-type, low resistivity, infrared reflectance).", "Measured on MnTe (hexagonal, P63/mmc): hole mass 0.3 m_e (single crystal, 6e+18 carriers per cm³, 100 K, p-type, from thermopower and resistivity)."], "ground_state": {"method": "r²SCAN+rVV10", "program": "dft", "energy_above_hull_meV_per_atom": 62, "magnetic_order": "antiferromagnetic"}, "notes_on_the_results": {"notes": ["The gap of these bands, 0.71 eV, is well under HSE06's, 1.32, so a light band's mass is probably too light.", "The remaining notes are on the crystal's structure and ground state.", "The crystal lies 62 meV per atom above another structure of this formula, one from our own calculations in space group P4/nmm.", "Another structure of this formula, a measured one (COD 1537607) in space group P6_3/mmc, lies 50 meV per atom below the crystal."]}, "run_times": {"this_property": ["r²SCAN+rVV10 single point with band energies, 6 runs (12 atoms, 120 k-points, spin-polarised): from 48 s (bands at 52 k-points) to 2.6 min (bands at 253 k-points) on 16 vCPUs (Intel Xeon), summing to 12 min.", "BoltzTraP2, band interpolation and Boltzmann transport (12 atoms, 14 bands, 742 irreducible k-points): 30 s on 4 vCPUs (AMD EPYC).", "Together these used 3.2 vCPU-hours."]}}